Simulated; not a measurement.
{"subject": "A step of wet etching: the Ge–Ge bond of Ge(OH)₂F–GeH₃, attacked in water by OH⁻, with 3 further water molecules", "context": "The cluster is a free molecule that stands for one site of germanium, with no lattice to hold it. The etchant is met in TMAH, KOH and ammonia baths. Clusters and etchants are crossed systematically, so this needn't be a workable etch, and one step's rate isn't a film's etch rate.", "cluster_smiles": "[OH][Ge:1]([OH])([F])[GeH3:2]", "etchant_smiles": "[OH-:3]", "numbered_atoms": "1 is the centre, 2 leaves it, and 3 or an atom like it attacks. Protons on N, O, S and halogens are free to move, so the names are of the starting forms.", "total_charge": -1, "method": {"search": "A learned potential (OrbMol-v2), with a correction for the solvent that we fitted to DFT, searched at random for the complexes, intermediates and saddles, with protons passing directly or by way of the other molecules. It kept only paths on which the named etchant breaks the named bond, though a water may bind the centre too, and which leave the cluster's other bonds whole. So an attack by another of the molecules, on another bond or on a capping group may be faster. Most of that search ran on a quicker network that we taught to copy the potential, which then refined the lowest. All structures are closed shells, so no path by way of radicals, or of the solid's own electrons and holes, was searched.", "structures_and_vibrations": "B3LYP-D4 in PySCF, in a C-PCM continuum of water with SMD's radii (but at least 2 Å for metals), then converged the lowest candidates, followed each saddle downhill to both its ends by relaxations in short steps, and gave the vibrations, by differences of its forces. Its basis is def2-SVP on H to F, and def2-TZVP on heavier atoms without the main groups' f functions, with diffuse functions on N, chalcogens and halogens. Every structure, vibration and energy here is from DFT or beyond. ", "energies": "Final energies are single points by PySCF, in the def2-TZVPD basis with density fitting, in SMD's continuum of water at 25 °C, with SMD18's radii for Br and I and at least 2 Å for each metal. Elements past Kr have def2's scalar-relativistic core potentials, and there is no other relativity, no spin–orbit coupling and no counterpoise correction. The second continuum is C-PCM, with 1.2 times the van der Waals radii (1.32 Å for H, and at least 2.4 Å for metals) and no surface tensions. The values in a vacuum are on the same structures. There most ions with two or more negative charges don't bind their last electrons, which only the basis holds in. CCSD(T) is a composite estimate of its basis limit in a vacuum, with ωB97M-V's solvation energy added: Hartree–Fock in quadruple zeta, MP2's correlation extrapolated from triple and quadruple zeta (both by PySCF), and Psi4's DLPNO-CCSD(T) less its local MP2 in triple zeta, with its normal cut-offs, but for a tight one on pairs and looser ones on triples. The bases are jun-cc-pV(n+d)Z for H, B to F and Al to Cl, cc-pwCVnZ for the d block, and aug-cc-pwCVnZ less its highest diffuse shell for the heavier p block, with core potentials from Cu on. The d block's outer cores and the heavier p block's d shells are correlated, and other cores are frozen. On 14 small reactions of ours, the local approximation was 0.014 eV (0.6% of their mean size) from canonical CCSD(T) on average, and at most 0.04 eV (3%), and bound every complex a little too weakly.", "charges_and_bond_orders": "Charges, Wiberg's bond orders (both in intrinsic atomic orbitals) and frontier levels are ωB97M-V's in SMD. Atoms are numbered by their lines in that point's own structure, and angles are in degrees.", "free_energies": "A free energy adds to each method's energy the zero-point and thermal terms of a rigid rotor and harmonic oscillator, with Grimme's free-rotor entropy for soft modes, at 1 mol/L. Each state is the lowest arrangement that was found for it, with no symmetry number or entropy of conformers, so values are for one bond. Changes of conformer and of hydrogen bonds, the moves of protons away from an intermediate's centre or within the reactants' and products' complexes, and a metal's uptake of water are all taken to be fast.", "barriers_and_rates": "The barrier is the largest rise in free energy along the path, from the separate reactants, their complex, or any intermediate that is reached before that rise's top. B3LYP-D4, with estimated thermal terms, judges which minima off the path are so reached. But where such a minimum seemed deep enough to raise the barrier, and its way in lay within about 30 kJ/mol of that top, ωB97M-V at 25 °C settles it for all methods. Every method's barrier is along the path that is lowest by ωB97M-V, which needn't be its own lowest. Rates are Eyring's, with no tunnelling or recrossing. The continuum is that of pure water at 25 °C at every temperature, which is a rough stand-in for a hot or concentrated bath, and its own entropy is counted in the energy. Bringing molecules together costs a gas's entropy here, so a barrier from the separate reactants probably grows too fast with temperature, by roughly 15 kJ/mol in 100 K, and these rates give no reliable activation energy."}, "known_errors": "These calculations missed their check against measurements, in every method. On 31 measured rates of molecules in water, ωB97M-V's barriers are 13 kJ/mol (17%) off on average, which is over a hundredfold in rate. It orders 49 of 53 clearly different pairs of molecules' rates rightly, but its differences are about as far off as the measured ones are large. Against 19 etch rates of Si, Ge and their compounds, each taken as one site's barrier, it's 27 kJ/mol (30%) off, and orders only 16 of 21 clear pairs rightly, so it doesn't predict selectivities. Its 22 activation energies are 30 kJ/mol (51%) too low on average. No molecule tested an oxidation, fluoride's attack on Si, or any bond of Si or Ge but Si–O, and nothing tested HfO₂, ZrO₂, a low-k film or any III–V compound but AlN. For bonds of Ge, ωB97M-V rightly makes SiGe slower than Si in TMAH, but with a barrier 40 kJ/mol (46%) too high. That of Ge in H₂O₂ is 57 (83%) too high, which wrongly makes it slower than Si there, though it really etches far faster. Water's own path also runs in such a bath, so a barrier above water's doesn't mean that this etchant slows the step. In our own tests, three new searches in place of the one, with an earlier and less thorough way of following them up, moved 102 barriers by 4 kJ/mol (6%) on average, 13 of them by over 10, and by at most 26. Converging and vibrating the structures again in a triple-zeta basis on every atom moved 21 smaller cases' barriers by 1.2 kJ/mol (1.4%) on average, and by at most 4. The forces leave out the grid's response. Adding it, on a finer grid, moved 34 structures' free energies by 0.3 kJ/mol on average (0.4% of a typical barrier), and by at most 3.", "separate_reactants": {"about": "The zero of every level is the cluster alone at 1 mol/L, and the etchant together with its waters at 1 mol/L, each in the continuum.", "cluster": {"centre": "Ge2", "centre's_charge": 1.41, "centre's_neighbours": [{"atoms": "Ge2–Ge5", "group": "GeH₃, which leaves", "length_ang": 2.443, "bond_order": 0.9, "charge": 0.3}, {"atoms": "Ge2–O1", "group": "OH", "length_ang": 1.79, "bond_order": 0.78, "charge": -0.87, "hydrogen_bonds_accepted": 0, "angle_from_the_leaving_atom": 120}, {"atoms": "Ge2–O3", "group": "OH", "length_ang": 1.791, "bond_order": 0.78, "charge": -0.87, "hydrogen_bonds_accepted": 0, "angle_from_the_leaving_atom": 121}, {"atoms": "Ge2–F4", "group": "F", "length_ang": 1.803, "bond_order": 0.58, "charge": -0.61, "hydrogen_bonds_accepted": 0, "angle_from_the_leaving_atom": 109}], "highest_filled_eV": -10.371, "lowest_empty_eV": 0.717}, "etchant_with_its_waters": {"molecules": "OH⁻ + 3 H₂O", "highest_filled_eV": -9.85}}, "mechanism": "associative: the centre takes a new group, and the bond breaks afterwards", "lowest_path_found": [{"point": "the reactants' complex", "molecules": "Ge₂H₄O₂F⁻ + 4 H₂O", "free_energy_at_25_C_kJ_per_mol": {"ωB97M-V": 0.3, "PBE0-D3(BJ)": -4.0, "r²SCAN-D4": -8.6, "LC-ωPBE-D3(BJ)": 3.4, "ωB97M-V in C-PCM": -9.6}, "energy_without_thermal_terms_by_ωB97M-V_kJ_per_mol": -73.1, "centre": "Ge2", "centre's_charge": 1.37, "centre's_neighbours": [{"atoms": "Ge2–Ge5", "group": "GeH₃, which leaves", "length_ang": 2.441, "bond_order": 0.89, "charge": 0.22}, {"atoms": "Ge2–O1", "group": "O", "length_ang": 1.731, "bond_order": 1.0, "charge": -1.02, "hydrogen_bonds_accepted": 2, "angle_from_the_leaving_atom": 119}, {"atoms": "Ge2–O3", "group": "OH", "length_ang": 1.81, "bond_order": 0.73, "charge": -0.92, "hydrogen_bonds_accepted": 0, "angle_from_the_leaving_atom": 113}, {"atoms": "Ge2–F4", "group": "F", "length_ang": 1.819, "bond_order": 0.55, "charge": -0.62, "hydrogen_bonds_accepted": 0, "angle_from_the_leaving_atom": 106}], "imaginary_modes_counted_as_real_per_cm": ["12i"]}, {"point": "saddle 1", "what": "Between the two ends of its descents, Ge2–O8 forms, H10 moves from O7 to O1 and H19 moves from O8 to O7.", "unstable_mode_per_cm": "214i", "that_mode_mostly_changes": ["O7–H19", "O8–H19"], "free_energy_at_25_C_kJ_per_mol": {"ωB97M-V": 20.3, "PBE0-D3(BJ)": 19.9, "r²SCAN-D4": 10.4, "LC-ωPBE-D3(BJ)": 24.6, "ωB97M-V in C-PCM": 2.9}, "energy_without_thermal_terms_by_ωB97M-V_kJ_per_mol": -46.3, "centre": "Ge2", "centre's_charge": 1.37, "centre's_neighbours": [{"atoms": "Ge2–Ge5", "group": "GeH₃, which leaves", "length_ang": 2.435, "bond_order": 0.9, "charge": 0.26}, {"atoms": "Ge2–O1", "group": "OH", "length_ang": 1.803, "bond_order": 0.75, "charge": -0.88, "hydrogen_bonds_accepted": 1, "angle_from_the_leaving_atom": 122}, {"atoms": "Ge2–O3", "group": "OH", "length_ang": 1.812, "bond_order": 0.73, "charge": -0.89, "hydrogen_bonds_accepted": 0, "angle_from_the_leaving_atom": 124}, {"atoms": "Ge2–F4", "group": "F", "length_ang": 1.855, "bond_order": 0.5, "charge": -0.65, "hydrogen_bonds_accepted": 0, "angle_from_the_leaving_atom": 99}, {"atoms": "Ge2–O8", "group": "OH₂", "length_ang": 2.258, "bond_order": 0.28, "charge": -0.8, "hydrogen_bonds_accepted": 0, "angle_from_the_leaving_atom": 89}], "other_changing_bonds": [{"atoms": "O7–H10", "length_ang": 1.676, "bond_order": 0.14}, {"atoms": "O7–H19", "length_ang": 1.351, "bond_order": 0.32}, {"atoms": "O8–H19", "length_ang": 1.103, "bond_order": 0.54}], "other_imaginary_modes_counted_as_real_per_cm": ["15i"]}, {"point": "intermediate 1", "what": "an adduct", "molecules": "Ge₂H₆O₃F⁻ + 3 H₂O", "free_energy_at_25_C_kJ_per_mol": {"ωB97M-V": -17.7, "PBE0-D3(BJ)": -11.6, "r²SCAN-D4": -20.0, "LC-ωPBE-D3(BJ)": -10.5, "ωB97M-V in C-PCM": -36.1}, "energy_without_thermal_terms_by_ωB97M-V_kJ_per_mol": -96.2, "centre": "Ge2", "centre's_charge": 1.37, "centre's_neighbours": [{"atoms": "Ge2–Ge5", "group": "GeH₃, which leaves", "length_ang": 2.438, "bond_order": 0.89, "charge": 0.23}, {"atoms": "Ge2–O1", "group": "OH", "length_ang": 1.831, "bond_order": 0.69, "charge": -0.85, "hydrogen_bonds_accepted": 1, "angle_from_the_leaving_atom": 123}, {"atoms": "Ge2–O3", "group": "OH", "length_ang": 1.836, "bond_order": 0.68, "charge": -0.86, "hydrogen_bonds_accepted": 1, "angle_from_the_leaving_atom": 121}, {"atoms": "Ge2–F4", "group": "F", "length_ang": 1.98, "bond_order": 0.38, "charge": -0.7, "hydrogen_bonds_accepted": 0, "angle_from_the_leaving_atom": 88}, {"atoms": "Ge2–O6", "group": "OH", "length_ang": 1.903, "bond_order": 0.57, "charge": -0.89, "hydrogen_bonds_accepted": 1, "angle_from_the_leaving_atom": 100}]}, {"point": "saddle 2", "what": "Between the two ends of its descents, Ge2–Ge5 breaks.", "unstable_mode_per_cm": "88i", "that_mode_mostly_changes": ["Ge2–Ge5"], "free_energy_at_25_C_kJ_per_mol": {"ωB97M-V": 72.1, "PBE0-D3(BJ)": 72.8, "r²SCAN-D4": 67.9, "LC-ωPBE-D3(BJ)": 91.4, "ωB97M-V in C-PCM": 51.3}, "energy_without_thermal_terms_by_ωB97M-V_kJ_per_mol": -0.6, "centre": "Ge2", "centre's_charge": 1.78, "centre's_neighbours": [{"atoms": "Ge2–Ge5", "group": "GeH₃, which leaves", "length_ang": 3.451, "bond_order": 0.13, "charge": -0.34}, {"atoms": "Ge2–O1", "group": "OH", "length_ang": 1.777, "bond_order": 0.78, "charge": -0.87, "hydrogen_bonds_accepted": 0, "angle_from_the_leaving_atom": 73}, {"atoms": "Ge2–O3", "group": "OH", "length_ang": 1.761, "bond_order": 0.82, "charge": -0.88, "hydrogen_bonds_accepted": 0, "angle_from_the_leaving_atom": 86}, {"atoms": "Ge2–F4", "group": "F", "length_ang": 1.783, "bond_order": 0.58, "charge": -0.6, "hydrogen_bonds_accepted": 0, "angle_from_the_leaving_atom": 170}, {"atoms": "Ge2–O6", "group": "OH", "length_ang": 1.771, "bond_order": 0.77, "charge": -0.85, "hydrogen_bonds_accepted": 1, "angle_from_the_leaving_atom": 84}]}, {"point": "intermediate 2", "what": "an intermediate with the bond broken and a new group on the centre", "molecules": "GeH₃O₃F + GeH₃⁻ + 3 H₂O", "free_energy_at_25_C_kJ_per_mol": {"ωB97M-V": 64.6, "PBE0-D3(BJ)": 64.5, "r²SCAN-D4": 57.2, "LC-ωPBE-D3(BJ)": 83.1, "ωB97M-V in C-PCM": 45.1}, "energy_without_thermal_terms_by_ωB97M-V_kJ_per_mol": -5.5, "centre": "Ge2", "centre's_charge": 1.83, "centre's_neighbours": [{"atoms": "Ge2–Ge5", "group": "GeH₃, which leaves", "length_ang": 4.239, "bond_order": 0, "charge": -0.37}, {"atoms": "Ge2–O1", "group": "OH", "length_ang": 1.76, "bond_order": 0.81, "charge": -0.89, "hydrogen_bonds_accepted": 0, "angle_from_the_leaving_atom": 69}, {"atoms": "Ge2–O3", "group": "OH", "length_ang": 1.764, "bond_order": 0.8, "charge": -0.89, "hydrogen_bonds_accepted": 0, "angle_from_the_leaving_atom": 132}, {"atoms": "Ge2–F4", "group": "F", "length_ang": 1.761, "bond_order": 0.63, "charge": -0.58, "hydrogen_bonds_accepted": 0, "angle_from_the_leaving_atom": 123}, {"atoms": "Ge2–O7", "group": "OH", "length_ang": 1.767, "bond_order": 0.79, "charge": -0.85, "hydrogen_bonds_accepted": 1, "angle_from_the_leaving_atom": 46}], "imaginary_modes_counted_as_real_per_cm": ["23i"]}, {"point": "saddle 3", "what": "Between the two ends of its descents, Ge2–O9 forms.", "unstable_mode_per_cm": "74i", "that_mode_mostly_changes": ["Ge2–O9"], "free_energy_at_25_C_kJ_per_mol": {"ωB97M-V": 66.8, "PBE0-D3(BJ)": 71.3, "r²SCAN-D4": 61.3, "LC-ωPBE-D3(BJ)": 86.8, "ωB97M-V in C-PCM": 43.3}, "energy_without_thermal_terms_by_ωB97M-V_kJ_per_mol": -1.4, "centre": "Ge2", "centre's_charge": 1.81, "centre's_neighbours": [{"atoms": "Ge2–Ge5", "group": "GeH₃, which leaves", "length_ang": 4.472, "bond_order": 0, "charge": -0.38}, {"atoms": "Ge2–O1", "group": "OH", "length_ang": 1.77, "bond_order": 0.78, "charge": -0.87, "hydrogen_bonds_accepted": 0, "angle_from_the_leaving_atom": 80}, {"atoms": "Ge2–O3", "group": "OH", "length_ang": 1.76, "bond_order": 0.81, "charge": -0.88, "hydrogen_bonds_accepted": 0, "angle_from_the_leaving_atom": 126}, {"atoms": "Ge2–F4", "group": "F", "length_ang": 1.77, "bond_order": 0.6, "charge": -0.59, "hydrogen_bonds_accepted": 0, "angle_from_the_leaving_atom": 128}, {"atoms": "Ge2–O7", "group": "OH", "length_ang": 1.768, "bond_order": 0.78, "charge": -0.84, "hydrogen_bonds_accepted": 1, "angle_from_the_leaving_atom": 40}, {"atoms": "Ge2–O9", "group": "OH₂", "length_ang": 2.848, "bond_order": 0.07, "charge": -0.79, "hydrogen_bonds_accepted": 0, "angle_from_the_leaving_atom": 52}], "other_imaginary_modes_counted_as_real_per_cm": ["10i"]}, {"point": "intermediate 3", "what": "an intermediate with the bond broken and a new group on the centre", "molecules": "GeH₅O₄F + GeH₃⁻ + 2 H₂O", "free_energy_at_25_C_kJ_per_mol": {"ωB97M-V": 57.2, "PBE0-D3(BJ)": 64.5, "r²SCAN-D4": 49.7, "LC-ωPBE-D3(BJ)": 76.1, "ωB97M-V in C-PCM": 34.9}, "energy_without_thermal_terms_by_ωB97M-V_kJ_per_mol": -16.8, "centre": "Ge2", "centre's_charge": 1.78, "centre's_neighbours": [{"atoms": "Ge2–Ge5", "group": "GeH₃, which leaves", "length_ang": 4.469, "bond_order": 0, "charge": -0.36}, {"atoms": "Ge2–O1", "group": "OH", "length_ang": 1.793, "bond_order": 0.74, "charge": -0.88, "hydrogen_bonds_accepted": 0, "angle_from_the_leaving_atom": 127}, {"atoms": "Ge2–O3", "group": "OH", "length_ang": 1.803, "bond_order": 0.7, "charge": -0.85, "hydrogen_bonds_accepted": 1, "angle_from_the_leaving_atom": 66}, {"atoms": "Ge2–F4", "group": "F", "length_ang": 1.856, "bond_order": 0.5, "charge": -0.64, "hydrogen_bonds_accepted": 0, "angle_from_the_leaving_atom": 140}, {"atoms": "Ge2–O7", "group": "OH", "length_ang": 1.792, "bond_order": 0.74, "charge": -0.88, "hydrogen_bonds_accepted": 0, "angle_from_the_leaving_atom": 72}, {"atoms": "Ge2–O9", "group": "OH₂", "length_ang": 1.971, "bond_order": 0.43, "charge": -0.7, "hydrogen_bonds_accepted": 0, "angle_from_the_leaving_atom": 41}]}, {"point": "saddle 4", "what": "Between the two ends of its descents, H21 moves from O9 to Ge5.", "unstable_mode_per_cm": "1122i", "that_mode_mostly_changes": ["O9–H21", "Ge5–H21"], "free_energy_at_25_C_kJ_per_mol": {"ωB97M-V": 58.9, "PBE0-D3(BJ)": 63.2, "r²SCAN-D4": 43.6, "LC-ωPBE-D3(BJ)": 71.3, "ωB97M-V in C-PCM": 35.3}, "energy_without_thermal_terms_by_ωB97M-V_kJ_per_mol": -4.9, "centre": "Ge2", "centre's_charge": 1.76, "centre's_neighbours": [{"atoms": "Ge2–Ge5", "group": "GeH₃, which leaves", "length_ang": 4.291, "bond_order": 0, "charge": -0.15}, {"atoms": "Ge2–O1", "group": "OH", "length_ang": 1.802, "bond_order": 0.73, "charge": -0.89, "hydrogen_bonds_accepted": 0, "angle_from_the_leaving_atom": 129}, {"atoms": "Ge2–O3", "group": "OH", "length_ang": 1.812, "bond_order": 0.69, "charge": -0.85, "hydrogen_bonds_accepted": 1, "angle_from_the_leaving_atom": 67}, {"atoms": "Ge2–F4", "group": "F", "length_ang": 1.879, "bond_order": 0.47, "charge": -0.66, "hydrogen_bonds_accepted": 0, "angle_from_the_leaving_atom": 139}, {"atoms": "Ge2–O7", "group": "OH", "length_ang": 1.799, "bond_order": 0.73, "charge": -0.89, "hydrogen_bonds_accepted": 0, "angle_from_the_leaving_atom": 74}, {"atoms": "Ge2–O9", "group": "OH₂", "length_ang": 1.912, "bond_order": 0.51, "charge": -0.77, "hydrogen_bonds_accepted": 0, "angle_from_the_leaving_atom": 40}], "other_changing_bonds": [{"atoms": "Ge5–H21", "length_ang": 1.878, "bond_order": 0.52}, {"atoms": "O9–H21", "length_ang": 1.22, "bond_order": 0.41}]}, {"point": "the products' complex", "molecules": "GeH₄O₄F⁻ + GeH₄ + 2 H₂O", "free_energy_at_25_C_kJ_per_mol": {"ωB97M-V": -37.5, "PBE0-D3(BJ)": -18.2, "r²SCAN-D4": -35.6, "LC-ωPBE-D3(BJ)": -31.6, "ωB97M-V in C-PCM": -52.9}, "energy_without_thermal_terms_by_ωB97M-V_kJ_per_mol": -103.3, "centre": "Ge2", "centre's_charge": 1.75, "centre's_neighbours": [{"atoms": "Ge2–Ge5", "group": "GeH₄, which leaves", "length_ang": 4.413, "bond_order": 0, "charge": 0.39}, {"atoms": "Ge2–O1", "group": "OH", "length_ang": 1.818, "bond_order": 0.68, "charge": -0.85, "hydrogen_bonds_accepted": 1}, {"atoms": "Ge2–O3", "group": "OH", "length_ang": 1.81, "bond_order": 0.71, "charge": -0.9, "hydrogen_bonds_accepted": 0}, {"atoms": "Ge2–F4", "group": "F", "length_ang": 1.907, "bond_order": 0.45, "charge": -0.67, "hydrogen_bonds_accepted": 0}, {"atoms": "Ge2–O6", "group": "OH", "length_ang": 1.807, "bond_order": 0.72, "charge": -0.9, "hydrogen_bonds_accepted": 0}, {"atoms": "Ge2–O7", "group": "OH", "length_ang": 1.86, "bond_order": 0.6, "charge": -0.87, "hydrogen_bonds_accepted": 1}]}], "barrier": {"at_25_C_kJ_per_mol": {"ωB97M-V": 89.7, "PBE0-D3(BJ)": 84.4, "r²SCAN-D4": 87.9, "LC-ωPBE-D3(BJ)": 102.0, "ωB97M-V in C-PCM": 87.4}, "range_over_the_methods_kJ_per_mol": 17.6, "that_range_as_percent_of_ωB97M-V's_barrier": 20, "by_ωB97M-V_it_runs": "from intermediate 1 to saddle 2", "its_parts_by_ωB97M-V_kJ_per_mol": {"energy_in_a_vacuum": 77.9, "the_continuum": 17.7, "zero_point_energy": -6.6, "thermal_enthalpy": -1.5, "minus_T_times_entropy": 2.3}, "the_same_rise_by_the_structures'_B3LYP-D4_kJ_per_mol": 107.0}, "rates": [{"celsius": 25, "barrier_by_ωB97M-V_kJ_per_mol": 89.7, "log10_of_the_rate_per_second_with_1_mol_per_L_of_etchant": {"ωB97M-V": -2.9, "PBE0-D3(BJ)": -2.0, "r²SCAN-D4": -2.6, "LC-ωPBE-D3(BJ)": -5.1, "ωB97M-V in C-PCM": -2.5}, "log10_of_the_dilute_rate_constant_from_the_separate_reactants_by_ωB97M-V_L_per_mol_s": 0.2}, {"celsius": 80, "barrier_by_ωB97M-V_kJ_per_mol": 90.0, "log10_of_the_rate_per_second_with_1_mol_per_L_of_etchant": {"ωB97M-V": -0.5, "PBE0-D3(BJ)": 0.3, "r²SCAN-D4": -0.2, "LC-ωPBE-D3(BJ)": -2.3, "ωB97M-V in C-PCM": -0.1}}], "net_reaction": {"about": "That bond's reaction with the neutral reagent, between separate molecules in the continuum with no explicit water, each at 1 mol/L but for water, which is pure. Against eight measured equilibria, ωB97M-V's net reactions are 28 kJ/mol (109%) too favourable for the four in which HF replaces a borate's OH, and 6 (47%) off on average for the rest.", "smiles": "O + [OH][Ge]([OH])([F])[GeH3] >> [GeH4] + [OH][Ge]([OH])([OH])[F]", "free_energy_at_25_C_kJ_per_mol": {"ωB97M-V": -0.4, "PBE0-D3(BJ)": 8.3, "r²SCAN-D4": -2.2, "LC-ωPBE-D3(BJ)": -0.4, "CCSD(T)": 1.1, "ωB97M-V in C-PCM": -10.3}, "energy_without_thermal_terms_by_ωB97M-V_kJ_per_mol": 19.2}, "other_saddles_or_held_points": {"about": "These are the structures' own B3LYP-D4 energies, with no thermal terms, above the reactants' complex. None is on the paths above.", "list": [{"between": ["intermediate 3", "intermediate 1"], "is_a_saddle": true, "energy_kJ_per_mol": 129.4, "changing_bonds_ang": ["Ge–Ge 3.34", "Ge–O 2.08"]}]}, "starts_in_the_search": 8745, "series": ["Ge–GeH₃, with OH or F on the centre, in which what changes is the number of F groups on the centre", "Ge(OH)₂F–GeH₃ with each etchant"], "structures_ang": {"the separate cluster": ["O 2.155 -0.549 -0.336", "Ge 0.568 0.272 -0.452", "O 1.123 1.946 -0.140", "F 0.246 0.279 -2.225", "Ge -1.378 -0.630 0.718", "H 2.073 -1.516 -0.297", "H 0.387 2.571 -0.043", "H -1.599 -2.041 0.162", "H -1.027 -0.641 2.210", "H -2.547 0.309 0.402"], "the reactants' complex": ["O 0.818 0.435 1.466", "Ge 0.221 -1.170 1.218", "O -1.587 -1.244 1.261", "F 0.526 -2.095 2.755", "Ge 1.187 -2.510 -0.579", "O -0.565 0.702 -2.216", "O -0.969 2.337 1.718", "O -2.453 0.971 -0.178", "O 1.639 1.453 -0.800", "H 1.375 1.049 0.092", "H -1.825 0.895 -0.936", "H 1.101 -4.002 -0.212", "H 0.393 -2.251 -1.871", "H 2.656 -2.101 -0.779", "H 0.272 0.959 -1.748", "H -0.261 1.616 1.654", "H -0.539 3.145 1.403", "H -1.993 1.573 0.456", "H -1.970 -0.495 0.737", "H -0.469 -0.249 -2.378", "H 2.443 0.982 -1.064"], "saddle 1": ["O 0.652 -1.089 -0.472", "Ge 0.257 0.316 -1.530", "O 1.262 1.777 -1.161", "F 1.490 -0.225 -2.806", "Ge -1.732 0.365 -2.934", "O 2.883 -0.824 1.221", "O -0.833 -0.816 1.720", "O -0.985 1.082 0.193", "O 1.140 -0.763 3.436", "H 0.066 -1.127 0.341", "H 0.823 2.275 -0.454", "H -1.364 -0.041 -4.370", "H -2.751 -0.622 -2.340", "H -2.310 1.789 -2.909", "H 2.189 -0.907 0.530", "H 0.326 -0.783 2.836", "H -1.646 -1.322 1.855", "H -1.896 1.331 -0.025", "H -1.031 0.263 0.932", "H 2.359 -0.775 2.052", "H 1.103 0.094 3.885"], "intermediate 1": ["O 1.227 -0.314 -1.049", "Ge 0.418 -0.951 0.465", "O 0.311 0.267 1.835", "F 2.250 -1.327 1.115", "Ge -0.090 -3.309 0.819", "O -1.240 -0.355 -0.256", "O -2.017 1.650 -1.852", "O 0.700 2.300 -1.767", "O 0.408 2.927 0.977", "H 2.181 -0.467 -0.959", "H 1.100 0.160 2.390", "H 0.228 -3.689 2.278", "H -1.573 -3.614 0.528", "H 0.791 -4.159 -0.118", "H -1.979 -0.695 0.269", "H -1.765 0.909 -1.232", "H -2.536 2.263 -1.310", "H -0.269 2.216 -1.913", "H 0.962 1.375 -1.542", "H 0.541 2.810 0.011", "H 0.351 2.003 1.311"], "saddle 2": ["O 1.180 -1.026 -2.448", "Ge 0.200 -1.609 -1.085", "O -1.555 -1.603 -1.219", "F 0.502 -3.349 -1.327", "Ge -0.035 1.833 -1.109", "O 0.811 -1.373 0.560", "O -1.046 -0.862 2.532", "O -2.748 0.029 0.570", "O 2.645 0.559 0.903", "H 1.058 -0.050 -2.440", "H -1.999 -0.975 -0.580", "H -0.035 3.091 -2.092", "H 0.929 2.520 -0.024", "H -1.383 2.255 -0.354", "H -0.337 -1.053 1.873", "H -2.205 -0.229 1.356", "H -0.685 -0.158 3.092", "H -2.380 0.890 0.298", "H 2.150 1.319 0.536", "H 3.416 0.463 0.322", "H 1.519 -0.671 0.635"], "intermediate 2": ["O 0.503 -1.867 -1.501", "Ge 0.194 -0.249 -2.122", "O -1.503 0.123 -2.431", "F 0.900 -0.273 -3.735", "Ge 2.505 -0.090 1.428", "O -0.824 2.361 0.488", "O 0.978 1.055 -1.224", "O -2.440 0.210 0.144", "O -0.733 -1.865 0.895", "H 0.077 -1.959 -0.600", "H -1.994 0.159 -1.570", "H 1.382 -0.787 2.343", "H 3.494 -1.344 1.469", "H 3.194 0.677 2.649", "H -0.377 2.383 1.348", "H 1.561 0.707 -0.463", "H -1.956 1.042 0.388", "H -3.358 0.332 0.431", "H -0.153 1.989 -0.130", "H -0.060 -1.454 1.471", "H -1.390 -1.150 0.721"], "saddle 3": ["O 0.831 -2.039 -2.015", "Ge 0.123 -0.417 -2.049", "O -1.626 -0.308 -2.214", "F 0.643 0.091 -3.663", "Ge 2.399 -0.148 1.791", "O -0.993 2.414 0.356", "O 0.841 0.802 -0.989", "O -2.606 0.236 0.270", "O -0.521 -1.626 0.448", "H 0.553 -2.462 -1.181", "H -2.078 -0.127 -1.349", "H 2.313 -1.299 2.892", "H 3.959 -0.322 1.512", "H 2.555 1.048 2.834", "H -0.595 2.598 1.221", "H 1.293 0.417 -0.170", "H -2.147 1.103 0.416", "H -3.537 0.367 0.502", "H -0.302 1.913 -0.137", "H 0.206 -1.180 0.933", "H -1.309 -1.061 0.592"], "intermediate 3": ["O -0.579 -1.979 -2.260", "Ge 0.757 -1.104 -1.446", "O 0.703 0.696 -1.363", "F 1.795 -1.064 -2.984", "Ge 0.750 0.548 2.707", "O -1.087 2.272 -0.003", "O 2.011 -1.977 -0.510", "O -2.654 0.039 -0.028", "O -0.343 -1.194 0.188", "H -0.366 -2.105 -3.199", "H 1.186 1.085 -2.109", "H 2.252 1.024 2.963", "H 0.163 2.036 2.562", "H 0.372 0.410 4.252", "H -0.726 2.288 0.902", "H 2.801 -2.108 -1.059", "H -3.187 -0.046 0.778", "H -2.234 0.936 0.027", "H -0.414 1.758 -0.511", "H -1.266 -0.792 0.093", "H 0.068 -0.722 1.003"], "saddle 4": ["O -0.559 -1.989 -2.224", "Ge 0.740 -1.096 -1.352", "O 0.708 0.716 -1.332", "F 1.794 -1.059 -2.906", "Ge 0.739 0.526 2.622", "O -1.142 2.302 -0.102", "O 2.041 -1.953 -0.453", "O -2.717 0.056 -0.043", "O -0.307 -1.165 0.247", "H -0.302 -2.113 -3.152", "H 1.181 1.072 -2.101", "H 2.278 0.858 2.744", "H 0.169 2.004 2.636", "H 0.442 0.134 4.122", "H -0.815 2.396 0.808", "H 2.809 -2.078 -1.033", "H -3.247 0.009 0.768", "H -2.283 0.945 -0.019", "H -0.440 1.771 -0.555", "H -1.225 -0.797 0.128", "H 0.135 -0.538 1.196"], "the products' complex": ["O -0.472 -0.088 1.197", "Ge 1.303 -0.067 0.803", "O 2.092 -1.631 0.348", "F 1.651 -0.469 2.634", "Ge -1.788 -2.541 -1.149", "O 2.267 1.449 0.998", "O 1.001 0.401 -0.972", "O 0.036 2.866 -1.462", "O -1.972 2.116 0.381", "H -0.594 -0.325 2.129", "H 2.346 -2.107 1.154", "H -0.881 -3.208 -0.103", "H -2.424 -3.622 -2.042", "H -0.949 -1.598 -2.031", "H 2.595 1.500 1.909", "H 0.662 3.500 -1.081", "H 0.442 1.973 -1.293", "H -1.346 2.500 -0.271", "H -2.895 -1.738 -0.448", "H -1.488 1.323 0.706", "H 0.414 -0.236 -1.407"]}, "run_times": ["search by a learned potential (OrbMol-v2) plus a model of solvation, 2 runs (11 to 21 atoms): 298 to 1,601 s each on 16 vCPUs (AMD EPYC).", "convergence of saddles, with the descents to their ends, by B3LYP-D4 in C-PCM water, in PySCF, 6 runs (21 atoms): 420 to 1,244 s each on 8 vCPUs (AMD EPYC, Intel Xeon).", "relaxation of the lowest candidates by B3LYP-D4 in C-PCM water, in PySCF, 5 runs (21 atoms): 272 to 601 s each on 8 vCPUs (AMD EPYC).", "vibrations by B3LYP-D4 in C-PCM water, in PySCF, 9 runs (21 atoms): 512 to 875 s each on 16 vCPUs (AMD EPYC, Intel Xeon).", "def2-TZVPD single points in PySCF, in four functionals in SMD water, and in ωB97M-V also in C-PCM and a vacuum, 15 runs (3 to 21 atoms): 18 to 1,286 s each on 4 vCPUs (AMD EPYC, Intel Xeon).", "search by a learned potential (OrbMol-v2) plus a model of solvation, 4 runs (3 to 10 atoms): 10 to 206 s each on 4 vCPUs (AMD EPYC).", "relaxation of the lowest candidates by B3LYP-D4 in C-PCM water, in PySCF, 5 runs (3 to 11 atoms): 17 to 233 s each on 4 vCPUs (AMD EPYC).", "vibrations by B3LYP-D4 in C-PCM water, in PySCF, 5 runs (3 to 11 atoms): 7 to 180 s each on 4 vCPUs (AMD EPYC)."]}